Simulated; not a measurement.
{"formula": "LaSeCl", "space_group": "Pnma", "property": "spin–orbit splittings at the band edges", "method": {"name": "r²SCAN with spin–orbit coupling", "program": "dft", "known_error": "In our tests on 11 semiconductors with no atom heavier than tellurium, r²SCAN's split-off energies were typically 5% under the measured ones (in Carrier and Wei, arXiv:cond-mat/0403409), while its gaps are usually too narrow, and its spin splittings have had only one test against measurement (Sakano et al., arXiv:1205.3005)."}, "notes": ["The bands, and so the gap, were made self-consistent with spin–orbit coupling, with no atom moved.", "The crystal has an inversion, which with time reversal keeps every level twofold, so no band's spins are split.", "The remaining notes are on the crystal's structure and ground state.", "The gap in r²SCAN+rVV10 is typically 20 to 30% too narrow, by our tests."], "caution": "Some of these results are doubtful; see the notes after them.", "structure": {"cell": {"a": 7.606, "b": 4.347, "c": 9.101}, "sites": [["La", "4c", 0.2416, 0.25, 0.1312], ["Se", "4c", 0.0411, 0.25, 0.8282], ["Cl", "4c", 0.1345, 0.25, 0.44]], "relaxed_in": "r²SCAN+rVV10", "starting_structure": "a calculated one from the Materials Project"}, "values": {"r²SCAN_gap_without_the_coupling_eV": 1.68, "r²SCAN_gap_with_the_coupling_eV": 1.6, "valence_top_at": "Γ", "conduction_bottom_at": "Γ", "valence_spin_splitting_meV": 0, "valence_spin_splitting_coefficient_α_eV_Å": 0, "conduction_spin_splitting_meV": 0, "conduction_spin_splitting_coefficient_α_eV_Å": 0}, "ground_state": {"method": "r²SCAN+rVV10", "program": "dft", "energy_above_hull_meV_per_atom": 0, "magnetic_order": "none"}, "notes_on_the_results": {"notes": ["Without the coupling, the valence edge at Γ has three levels within 330 meV. With it, the second pair of levels there lies 194 meV lower than the first, and the third 553 meV lower. The closest fit to one threefold level has a split-off energy of 395 meV. That doesn't count as a value, since levels so far apart may be unrelated, and fit by chance.", "Without the coupling, the conduction edge isn't a threefold level that lies clear of the other bands, so it gets no split-off energy."]}, "run_times": {"this_property": ["r²SCAN single point, 2 runs (12 atoms): 9 s (36 k-points) and 17 s (120 k-points) on 4 vCPUs (AMD EPYC).", "r²SCAN single point with band energies (12 atoms, 36 k-points, bands at 67 k-points): 9 s on 16 vCPUs (AMD EPYC).", "r²SCAN single point with band energies (12 atoms, 36 k-points, bands at 4 k-points): 10 s on 4 vCPUs (AMD EPYC).", "r²SCAN+SOC single point with band energies (12 atoms, 36 k-points, with a search for the band edges over many further k-points): 15 s on 16 vCPUs (AMD EPYC).", "Together these used 8.8 vCPU-minutes."]}}